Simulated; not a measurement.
{"formula": "C18H16ClNO", "space_group": "P2_1", "property": "Bader charges", "method": {"name": "r²SCAN+rVV10, with Bader's analysis of the density", "program": "our DFT code", "known_error": "In our tests on over 100 crystals, our DFT code's and VASP's mean charges of an element differed by 0.01 e in the median, and by about 0.3 e at most, in perchlorates, where our DFT code's match a calculation with all the electrons."}, "notes": ["Sites are numbered by element in the order of the structure's list, and are given only where an element's atoms differ by 0.05 e or more.", "A Bader charge is not an oxidation state: in a salt it's usually smaller, and in an alloy it also counts how the atoms share the space.", "Our own script averages the atoms' charges, and gives any maximum of the density on a bond between two like atoms of a non-metal or metalloid to those atoms.", "The remaining notes are on the crystal's structure and ground state.", "In a crystal of molecules, the gap in r²SCAN+rVV10 was typically 35 to 45% narrower than by G₀W₀ in our tests."], "values": {"mean_charges_e": {"C": 0.04, "H": 0.06, "O": -0.74, "N": -0.57, "Cl": -0.26}, "charges_of_unlike_sites_e": {"C1": -0.06, "C2": -0.05, "C3": -0.04, "C4": 0.32, "C5": 0.43, "C6": -0.02, "C7": -0.05, "C8": -0.05, "C9": 0.01, "C10": 0.32, "C11": -0.04, "C12": -0.05, "C13": -0.01, "C14": -0.05, "C15": -0.01, "C16": 0.02, "C17": 0.0, "C18": 0.0, "H1": 0.05, "H2": 0.01, "H3": 0.08, "H4": 0.04, "H5": 0.07, "H6": 0.06, "H7": 0.05, "H8": 0.05, "H9": 0.07, "H10": 0.03, "H11": 0.05, "H12": 0.04, "H13": 0.06, "H14": 0.08, "H15": 0.05, "H16": 0.08}, "mean_basin_volumes_Å3": {"C": 10.4, "H": 6.8, "O": 13.3, "N": 10.7, "Cl": 30.3}}, "structure": {"cell": {"a": 10.597, "b": 5.256, "c": 12.791, "beta": 88.6}, "sites": [["C", "2a", 0.0112, 0, 0.2124], ["C", "2a", 0.0522, 0.0175, 0.1129], ["C", "2a", 0.0642, 0.8597, 0.6701], ["C", "2a", 0.1009, 0.6396, 0.745], ["C", "2a", 0.1135, 0.7687, 0.5632], ["C", "2a", 0.1644, 0.8912, 0.069], ["C", "2a", 0.2151, 0.6739, 0.1156], ["C", "2a", 0.2234, 0.9853, 0.9775], ["C", "2a", 0.2432, 0.8743, 0.5341], ["C", "2a", 0.3084, 0.5586, 0.6698], ["C", "2a", 0.3232, 0.5591, 0.0745], ["C", "2a", 0.331, 0.8683, 0.936], ["C", "2a", 0.3412, 0.759, 0.6025], ["C", "2a", 0.3819, 0.6561, 0.9845], ["C", "2a", 0.3982, 0.4428, 0.7312], ["C", "2a", 0.446, 0.2287, 0.3373], ["C", "2a", 0.4658, 0.8437, 0.5995], ["C", "2a", 0.4775, 0.0269, 0.2716], ["H", "2a", -0.001, 0.6395, 0.9403], ["H", "2a", 0.0381, 0.3822, 0.3295], ["H", "2a", 0.046, 0.7967, 0.5012], ["H", "2a", 0.0633, 0.8898, 0.2691], ["H", "2a", 0.1064, 0.0403, 0.6926], ["H", "2a", 0.1586, 0.7072, 0.8088], ["H", "2a", 0.168, 0.5916, 0.1836], ["H", "2a", 0.1842, 0.1516, 0.9397], ["H", "2a", 0.2428, 0.0816, 0.5412], ["H", "2a", 0.2669, 0.8301, 0.4522], ["H", "2a", 0.3604, 0.3908, 0.1119], ["H", "2a", 0.3759, 0.9403, 0.8648], ["H", "2a", 0.3695, 0.2866, 0.7817], ["H", "2a", 0.4066, 0.9369, 0.2244], ["H", "2a", 0.4657, 0.5651, 0.952], ["H", "2a", 0.4937, 0.9997, 0.5485], ["O", "2a", 0.1253, 0.4953, 0.5769], ["N", "2a", 0.1806, 0.4681, 0.6777], ["Cl", "2a", 0.2914, 0.3395, 0.3416]], "relaxed_in": "r²SCAN+rVV10", "starting_structure": "a measured one from the Crystallography Open Database"}, "ground_state": {"method": "r²SCAN+rVV10", "program": "our DFT code", "energy_above_hull_meV_per_atom": 269, "magnetic_order": "none"}, "run_times": {"this_property": ["Our DFT code, r²SCAN+rVV10 single point with Bader charges (74 atoms, 60 k-points): 48 s on 16 vCPUs (AMD EPYC)."]}}